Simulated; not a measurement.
{"title": "First ligand exchange, on hydroxylated monoclinic HfO₂(-111), with 2.3 terminal OH and 2.3 bridging OH per nm²: SiMe₂(NMe₂)₂ binds at O–H and loses NMe₂ as HNMe₂", "sort": "first ligand exchange", "process": "Steps of this sort occur in an inhibitor's adsorption for area-selective deposition. These molecules and this surface are one of many combinations that were calculated for comparison, and need not be a working process.", "equation": "O–H* + SiMe₂(NMe₂)₂ → O–SiMe₂(NMe₂)* + HNMe₂", "notation": "A star marks what is bound to the surface. Me is methyl and NMe₂ is dimethylamido.", "surface": "hydroxylated monoclinic HfO₂(-111), with 2.3 terminal OH and 2.3 bridging OH per nm²", "molecules": ["SiMe₂(NMe₂)₂, bis(dimethylamino)dimethylsilane", "HNMe₂, dimethylamine"], "series": [{"series": "on several surfaces: SiMe₂(NMe₂)₂ binds at X–H and loses NMe₂ as HNMe₂", "what_changes": "the surface", "here": "hydroxylated monoclinic HfO₂(-111), with 2.3 terminal OH and 2.3 bridging OH per nm²"}, {"series": "on hydroxylated monoclinic HfO₂(-111), with 2.3 terminal OH and 2.3 bridging OH per nm²: SiMe₂L₂ binds at O–H and loses L as HL", "what_changes": "the ligand L", "here": "NMe₂"}, {"series": "on hydroxylated monoclinic HfO₂(-111), with 2.3 terminal OH and 2.3 bridging OH per nm²: a precursor of Si binds at O–H and loses NMe₂ as HNMe₂", "what_changes": "the rest of the precursor", "here": "SiMe₂(NMe₂)₂"}], "method": {"slab": "The slab was cut from the bulk crystal, with 3 trilayers, of which the lowest is held. Water was split on it, at places that were sought with the learned potential PET-MAD and ranked in r²SCAN+rVV10. Its back has the same ending, which is held too. The cell has r²SCAN+rVV10's own lattice constants. A terminal OH can lean over to bridge two Hf at almost no change of energy, so an adsorbate can move it. On the like face of ZrO₂ every OH is bridging. For this record DFT relaxed all but the 45 held atoms of the slab's 126 (Hf₃₆H₁₂O₇₈), in a periodic cell of 11.87 by 12.09 Å at 114° (1.31 nm²) that is 30 Å high.", "dft": "Plane-wave PAW DFT in our DFT code, with a cutoff of 540 eV (around which the plane waves fade out), the Γ point alone, Gaussian smearing of 0.01 eV and a dipole correction. Each gas is one molecule in a box, at the same cutoff. Structures were converged on r²SCAN+rVV10's own forces, to 0.03 eV/Å unless a doubt says otherwise, by our optimiser, in which a learned potential only chooses the next point. Each energy is then a single point with a search for lower electronic states, magnetic ones included. The values in HSE06-D3(BJ), rev-vdW-DF2, RPBE and ωB97M-V are such single points on r²SCAN+rVV10's structures, and not those methods' own minima or saddles. RPBE has no dispersion term, so can put a state that dispersion binds, as it does a large adsorbed molecule, far too high.", "search": "Paths were searched with the potential PET-MAD (PET-MAD-S 1.6, learned from r²SCAN without spin), with D3(BJ) added. From 16 choices of reacting atoms it relaxed 224 poses with the bonds half made, tried to climb from 32 of them to saddles, and drove the bonds from 20 other starts, and found 22 paths, repeats included. The choices were of these sorts: at an OH bonded to one Hf, with that group's own hydrogen; at an OH bonded to two Hf, with that group's own hydrogen; at an OH bonded to two Hf, with the proton of a neighbour, an OH bonded to one Hf; at an OH bonded to one Hf, with the proton of a neighbour, an OH bonded to two Hf; at an O atom bonded to three Hf, with the proton of a neighbour, an OH bonded to two Hf; at an O atom bonded to three Hf, with the proton of a neighbour, an OH bonded to one Hf. A second learned potential made 186 further searches for saddles and relaxed 200 poses of the adsorbed gas. The path that is given began as the second potential's proposal. 7 of the lowest paths were then tried in DFT. The record gives one that runs downhill from the gas if there is one, and otherwise the lowest, preferring those without side reactions. Each saddle has a negative curvature in DFT, and was followed down on both sides. A lower path, or another reaction altogether, may exist. Any barrier between the gas and the path's start wasn't searched for in DFT.", "zero_point_terms": "They are harmonic, from the vibrations of 14 atoms at and around the reacting bonds, with all the others held. Each is for r²SCAN+rVV10's own states, and needn't suit a method whose value is between others. None is given for a value whose free molecule isn't wholly among those atoms. ", "warnings": "The optimiser's points go through the program's interface for dynamics, which can warn of a trajectory's energy whenever the search jumps to an unrelated structure. A real change of electronic state at a given structure shows against its single point, and is then listed as a doubt."}, "known_errors": ["This sort of step missed our check against measurements. Against 4 measured apparent activation energies, of silanes with silica's OH and of water with Al–CH₃, with zero-point terms added, r²SCAN+rVV10 was off by 0.27 eV on average (31% of their mean size), and too low in 2. On the same structures the error was 0.26 eV (30%) in HSE06-D3(BJ), 0.28 eV (33%) in rev-vdW-DF2, 0.48 eV (56%) in RPBE. Of 5 differences over 0.3 eV between those cases, r²SCAN+rVV10 had the right sign in 3, and was off by 0.45 eV (55%) on average. One reference was measured in supercritical CO₂, and one is our slope through two measured rates. No barrier of a metal precursor, or on a nitride, was checked. As a rough test of energies, one molecule's ligand exchanges in r²SCAN+rVV10 released this share of a whole cycle's measured heat, which includes the film's condensation: 72% for Al₂O₃.", "In 97 random steps of this kind, searched with one potential, a second search with twice the tries found a path more than 0.1 eV lower, or one with no barrier, in 16, where barriers averaged 0.9 eV. Three slower ones hadn't ended, and neither search can find a mechanism that wasn't among its routes.", "On our structures, mostly of non-metals, VASP's single points repeated 133 of r²SCAN+rVV10's barriers to 0.008 eV on average (1% of their mean size), and 159 reaction energies to 0.012 eV (1%). A finer k-mesh moved such values by under 0.01 eV on average (under 1%), and by 0.17 eV at most.", "Energies are electronic ones, extrapolated to no smearing, with no zero-point, thermal or entropy terms and no spin–orbit coupling. They hold for this slab and coverage, and the slab's size wasn't varied for this case."], "doubts": ["Some of these results are doubtful; see the notes after them."], "reacting_bonds": {"site_and_mechanism": "at an OH bonded to one Hf, with the proton of a neighbour, an OH bonded to two Hf", "bonds_to_form": ["H118–N137", "Si127–O121"], "bonds_to_break": ["O115–H118"], "bonds_free_to_break_or_stay": ["Si127–N137"]}, "outcome": "Two saddles were found on the path.", "values": [{"quantity": "barrier", "definition": "The energy of saddle 1 less that of the adsorbed complex. It's the path's largest rise from a minimum to a later saddle. The path itself starts 0.60 eV above the latter, and no barrier between those two was calculated. In RPBE, another of the path's saddles or minima gives a larger value, which is the one given.", "eV": {"r²SCAN+rVV10": 1.03, "HSE06-D3(BJ)": 1.05, "rev-vdW-DF2": 0.88, "RPBE": 0.53, "ωB97M-V": 1.09}, "agreement": "The slab's 4 methods with dispersion span 0.21 eV, or 20% of r²SCAN+rVV10's value.", "zero_point_term_to_add_eV": {"r²SCAN+rVV10": 0.05}}, {"quantity": "saddle's energy from the gas", "definition": "The energy of saddle 1 less that of the reactants apart. It's negative where the saddle lies below the gas's level. In RPBE, another of the path's saddles or minima gives a larger value, which is the one given.", "eV": {"r²SCAN+rVV10": -0.37, "HSE06-D3(BJ)": -0.42, "rev-vdW-DF2": -0.22, "RPBE": 1.29, "ωB97M-V": -0.4}, "agreement": "The slab's 4 methods with dispersion agree on the sign, and span 0.20 eV, or 54% of r²SCAN+rVV10's value. RPBE, without dispersion, has the opposite sign to r²SCAN+rVV10."}, {"quantity": "reverse barrier", "definition": "The energy of saddle 1 less that of the path's end. It's the largest such rise on the way back from the path's end. In RPBE, another of the path's saddles or minima gives a larger value, which is the one given.", "eV": {"r²SCAN+rVV10": 1.29, "HSE06-D3(BJ)": 1.42, "rev-vdW-DF2": 1.18, "RPBE": 1.48, "ωB97M-V": 1.3}, "agreement": "The slab's 4 methods with dispersion span 0.24 eV, or 19% of r²SCAN+rVV10's value.", "zero_point_term_to_add_eV": {"r²SCAN+rVV10": 0.0}}, {"quantity": "largest rise", "definition": "Each method's own largest rise from one state to a later one, between the reactants and the products, among the states that it calculated. In r²SCAN+rVV10 it's from the adsorbed complex to saddle 1.", "eV": {"r²SCAN+rVV10": 1.03, "HSE06-D3(BJ)": 1.05, "rev-vdW-DF2": 0.88, "RPBE": 1.29, "ωB97M-V": 1.09}, "agreement": "The slab's 4 methods with dispersion span 0.21 eV, or 20% of r²SCAN+rVV10's value.", "zero_point_term_to_add_eV": {"r²SCAN+rVV10": 0.05}}, {"quantity": "adsorption energy", "definition": "The energy of the adsorbed complex less that of the reactants apart. It's negative where the gas binds, before it reacts. Only places near the reacting sites were searched.", "eV": {"r²SCAN+rVV10": -1.4, "HSE06-D3(BJ)": -1.46, "rev-vdW-DF2": -1.1, "RPBE": 0.77, "ωB97M-V": -1.49}, "agreement": "The slab's 4 methods with dispersion agree on the sign, and span 0.39 eV, or 28% of r²SCAN+rVV10's value. RPBE, without dispersion, has the opposite sign to r²SCAN+rVV10."}, {"quantity": "reaction energy", "definition": "The energy of the products apart less that of the reactants apart. It's negative where the step releases energy. The surface after was relaxed from this path's end, and may not be in its lowest form.", "eV": {"r²SCAN+rVV10": -1.28, "HSE06-D3(BJ)": -1.41, "rev-vdW-DF2": -1.12, "RPBE": -0.54, "ωB97M-V": -1.25}, "agreement": "The slab's 4 methods with dispersion agree on the sign, and span 0.29 eV, or 23% of r²SCAN+rVV10's value. RPBE, without dispersion, has the same sign as r²SCAN+rVV10."}, {"quantity": "reaction energy to the lowest product found", "definition": "The same equation's energy, to the lowest product of a separate search over sites and conformers, which a learned potential proposed and DFT relaxed. No path to that product was calculated. This case's series take this value. Its route or site, before it relaxed: at an OH bonded to one Hf, with that group's own hydrogen. In it O121 is bonded to Si127 and Hf97; Si127 is bonded to O121, N146, C132 and C128. It's the lower of the two in r²SCAN+rVV10, but in RPBE the product of the plain reaction energy lies lower.", "eV": {"r²SCAN+rVV10": -1.78, "HSE06-D3(BJ)": -1.86, "rev-vdW-DF2": -1.49, "RPBE": -0.39, "ωB97M-V": -1.89}, "agreement": "The slab's 4 methods with dispersion agree on the sign, and span 0.40 eV, or 22% of r²SCAN+rVV10's value. RPBE, without dispersion, has the same sign as r²SCAN+rVV10."}, {"quantity": "reaction energy before anything leaves", "definition": "The energy of the path's end less that of the reactants apart.", "eV": {"r²SCAN+rVV10": -1.66, "HSE06-D3(BJ)": -1.84, "rev-vdW-DF2": -1.4, "RPBE": -0.18, "ωB97M-V": -1.69}, "agreement": "The slab's 4 methods with dispersion agree on the sign, and span 0.44 eV, or 27% of r²SCAN+rVV10's value. RPBE, without dispersion, has the same sign as r²SCAN+rVV10."}, {"quantity": "desorption energy of what leaves", "definition": "The energy of the products apart less that of the path's end. It includes the surface's relaxation afterwards, and no barrier to it was searched for.", "eV": {"r²SCAN+rVV10": 0.39, "HSE06-D3(BJ)": 0.43, "rev-vdW-DF2": 0.28, "RPBE": -0.35, "ωB97M-V": 0.44}, "agreement": "The slab's 4 methods with dispersion agree on the sign, and span 0.16 eV, or 41% of r²SCAN+rVV10's value. RPBE, without dispersion, has the opposite sign to r²SCAN+rVV10."}], "notes": ["No rate is given, since the barrier or the vibrations that were calculated don't support one."], "states": {"about": "All of these are r²SCAN+rVV10's, unless a key names another method. An atom's number is its place in the cell, and a bonded neighbour is any atom within about 1.3 times the sum of the covalent radii, which at a saddle can be a mere contact. Energies count from the surface before the step, with any arriving gas far away. An imaginary wavenumber is from DFT's curvature along a direction that the optimiser's model gave, so its size is a lower limit. Stiff vibrations are the harmonic ones above 1300 cm⁻¹, of the atoms around the reacting bonds alone. A slab's gap and edges are those of the whole thin slab at its k-points, surface states and underside included, so they aren't the material's own. Where a molecule has no bound empty level, its LUMO is a state of its box. The dipole is the whole cell's, and is positive where its positive end is on top.", "in_order": [{"state": "the surface before the step", "is": "a minimum", "lengths_Å": {"O115–H118": 0.99}, "stiff_vibrations_per_cm": [3172, 3842], "bonded_neighbours_Å": {"O115": "H118 0.99, Hf108 2.12, Hf92 2.17", "H118": "O115 0.99", "O121": "H124 0.96, Hf97 2.03"}, "bader_charges_e": {"O115": -1.32, "H118": 0.63, "O121": -1.25}, "gap_eV": {"r²SCAN+rVV10": 4.86, "HSE06-D3(BJ)": 5.98}, "band_edges_from_the_vacuum_eV": {"r²SCAN+rVV10": {"highest_filled": -7.01, "lowest_empty": -2.15}, "HSE06-D3(BJ)": {"highest_filled": -7.74, "lowest_empty": -1.76}}, "dipole_e_Å": 0.01}, {"state": "the arriving gas", "is": "a molecule of SiC₆H₁₈N₂", "lengths_Å": {"Si127–N137": 1.72}, "bonded_neighbours_Å": {"Si127": "N137 1.72, N146 1.72, C128 1.87, C132 1.87", "N137": "C138 1.45, C136 1.45, Si127 1.72"}, "bader_charges_e": {"Si127": 3.08, "N137": -1.53}, "homo_lumo_gap_eV": {"r²SCAN+rVV10": 4.71, "HSE06-D3(BJ)": 5.07}}, {"state": "the adsorbed complex", "is": "a minimum off the path, the lowest that was found with the gas whole, which may lie at another site", "energy_eV": -1.4, "lengths_Å": {"Si127–N137": 1.81, "N137–Hf108": 2.63, "H152–Hf102": 2.57}, "stiff_vibrations_per_cm": [3257, 3824], "bonded_neighbours_Å": {"Hf102": "O81 1.98, O104 2.11, O96 2.13, O110 2.13, O114 2.13, O90 2.24", "Hf108": "O95 2.08, O82 2.09, O110 2.15, O115 2.15, O87 2.16, O113 2.22, N137 2.63", "Si127": "N146 1.74, N137 1.81, C132 1.86, C128 1.88", "N137": "C138 1.49, C136 1.49, Si127 1.81, Hf108 2.63", "H152": "C147 1.10"}, "bader_charges_e": {"Hf102": 2.69, "Hf108": 2.73, "Si127": 3.05, "N137": -1.46, "H152": -0.03, "sum over the atoms from the gas": 0.07}, "gap_eV": {"r²SCAN+rVV10": 4.04, "HSE06-D3(BJ)": 5.07}, "dipole_e_Å": 0.58, "other_bonds_since_the_reactants": "Hf108–N137 formed"}, {"state": "the path's start", "is": "a minimum", "energy_eV": -0.8, "lengths_Å": {"H118–N137": 1.71, "Si127–O121": 3.51, "O115–H118": 1.01, "Si127–N137": 1.76}}, {"state": "saddle 1", "is": "a saddle", "energy_eV": -0.37, "lengths_Å": {"H118–N137": 1.04, "Si127–O121": 2.32, "O115–H118": 1.84, "Si127–N137": 1.91}, "angles_deg": {"O115–H118–N137": 154, "Si127–N137–H118": 108, "N137–Si127–O121": 74}, "imaginary_wavenumber_per_cm": 37, "stiff_vibrations_per_cm": [1381, 1445, 3030, 3699], "bonded_neighbours_Å": {"O115": "Hf108 2.01, Hf92 2.02", "H118": "N137 1.04", "O121": "H124 0.97, Hf97 2.07", "Si127": "N146 1.73, N137 1.91, C128 1.87, C132 1.89", "N137": "H118 1.04, C138 1.48, C136 1.49, Si127 1.91"}, "bader_charges_e": {"O115": -1.3, "H118": 0.5, "O121": -1.28, "Si127": 3.04, "N137": -1.33}, "gap_eV": {"r²SCAN+rVV10": 4.18, "HSE06-D3(BJ)": 5.14}, "dipole_e_Å": 0.82}, {"state": "intermediate 1", "is": "a minimum", "energy_eV": -0.56, "lengths_Å": {"H118–N137": 1.02, "Si127–O121": 1.86, "O115–H118": 2.69, "Si127–N137": 2.03}}, {"state": "saddle 2", "is": "a saddle", "energy_eV": -0.51, "lengths_Å": {"H118–N137": 1.02, "Si127–O121": 1.77, "O115–H118": 2.48, "Si127–N137": 2.29}, "angles_deg": {"O115–H118–N137": 134, "Si127–N137–H118": 106, "N137–Si127–O121": 78}, "imaginary_wavenumber_per_cm": 75, "stiff_vibrations_per_cm": [1338, 1489, 2762, 3422], "bonded_neighbours_Å": {"O115": "Hf108 2.02, Hf92 2.04", "H118": "N137 1.02", "O121": "H124 1.01, Si127 1.77, Hf97 2.18", "Si127": "N146 1.73, N137 2.29, O121 1.77, C128 1.90, C132 1.91", "N137": "H118 1.02, C138 1.47, C136 1.47, Si127 2.29"}, "bader_charges_e": {"O115": -1.3, "H118": 0.41, "O121": -1.46, "Si127": 3.07, "N137": -1.13}, "gap_eV": {"r²SCAN+rVV10": 3.45, "HSE06-D3(BJ)": 4.47}, "dipole_e_Å": 0.4}, {"state": "the path's end", "is": "a minimum", "energy_eV": -1.66, "lengths_Å": {"H118–N137": 1.01, "Si127–O121": 1.63, "O115–H118": 2.95, "Si127–N137": 4.16}, "stiff_vibrations_per_cm": [1492, 3424, 3501], "bonded_neighbours_Å": {"O115": "H124 0.98, Hf108 2.14, Hf92 2.18", "H118": "N137 1.01", "O121": "Si127 1.63, Hf97 2.00", "Si127": "O121 1.63, N146 1.73, C132 1.86, C128 1.87", "N137": "H118 1.01, C136 1.43, C138 1.46"}, "bader_charges_e": {"O115": -1.31, "H118": 0.37, "O121": -1.53, "Si127": 3.12, "N137": -1.04}, "gap_eV": {"r²SCAN+rVV10": 3.15, "HSE06-D3(BJ)": 4.21}, "dipole_e_Å": 0.14, "other_bonds_since_the_reactants": "O115–H124 formed, and O121–H124 parted"}, {"state": "the surface after the step", "is": "a minimum", "lengths_Å": {"Si127–O121": 1.61}, "stiff_vibrations_per_cm": [2702], "bonded_neighbours_Å": {"O115": "H124 1.02, Hf108 2.11, Hf92 2.12", "O121": "Si127 1.61, Hf97 1.99", "Si127": "O121 1.61, N146 1.77, C128 1.86, C132 1.87"}, "bader_charges_e": {"O115": -1.34, "O121": -1.53, "Si127": 3.11}, "gap_eV": {"r²SCAN+rVV10": 4.21, "HSE06-D3(BJ)": 5.23}, "band_edges_from_the_vacuum_eV": {"r²SCAN+rVV10": {"highest_filled": -5.82, "lowest_empty": -1.61}, "HSE06-D3(BJ)": {"highest_filled": -6.47, "lowest_empty": -1.24}}, "dipole_e_Å": 0.43, "other_bonds_since_the_reactants": "O115–H124 formed, and O121–H124 parted"}, {"state": "the leaving gas", "is": "a molecule of C₂H₇N", "lengths_Å": {"H118–N137": 1.01}, "stiff_vibrations_per_cm": [1477, 3517], "bonded_neighbours_Å": {"H118": "N137 1.01", "N137": "H118 1.01, C138 1.45, C136 1.45"}, "bader_charges_e": {"H118": 0.34, "N137": -1.03}, "homo_lumo_gap_eV": {"r²SCAN+rVV10": 5.15, "HSE06-D3(BJ)": 5.6}}]}, "structures": {"about": "Positions in Å of the reacting groups and the atoms that hold them, with the vacuum along +z. The slab is periodic in its plane, so two bonded atoms may be printed a cell apart. The minima and saddles are r²SCAN+rVV10's.", "the path's start": "Hf92 7.74 5.36 14.51; Hf97 8.27 9.29 14.84; Hf108 5.03 7.15 15.09; O115 6.68 6.31 16.07; H118 7.01 6.42 17.02; O121 8.09 9.11 16.82; H124 7.18 8.97 17.12; Si127 6.53 7.50 19.51; C128 7.60 8.91 20.06; H129 7.02 9.61 20.67; H130 8.41 8.54 20.68; H131 8.03 9.46 19.22; C132 5.73 6.70 21.00; H133 6.49 6.35 21.71; H134 5.10 5.84 20.75; H135 5.10 7.42 21.53; C136 8.94 6.50 18.63; N137 7.49 6.30 18.65; C138 7.16 4.88 18.83; H139 9.38 5.81 17.90; H140 9.17 7.52 18.32; H141 9.40 6.30 19.61; H142 7.58 4.30 18.01; H143 6.08 4.72 18.82; H144 7.56 4.48 19.77; C145 4.19 7.16 18.19; N146 5.29 8.10 18.42; C147 4.76 9.43 18.70; H148 4.58 6.18 17.89; H149 3.53 7.54 17.41; H150 3.55 7.01 19.07; H151 5.57 10.16 18.74; H152 4.21 9.48 19.66; H153 4.06 9.72 17.91", "saddle 1": "Hf92 7.68 5.41 14.59; Hf97 8.29 9.31 14.76; Hf108 5.07 7.11 15.09; O115 6.67 6.36 16.05; H118 7.79 6.97 17.37; O121 7.96 9.02 16.78; H124 7.02 8.81 16.72; Si127 7.70 8.73 19.07; C128 9.04 10.02 19.06; H129 9.38 10.26 20.07; H130 9.91 9.71 18.46; H131 8.67 10.93 18.59; C132 7.62 8.22 20.88; H133 8.59 7.85 21.24; H134 6.87 7.47 21.15; H135 7.40 9.12 21.46; C136 9.64 6.90 18.31; N137 8.15 7.02 18.35; C138 7.56 5.83 19.01; H139 9.91 5.91 17.93; H140 10.03 7.67 17.65; H141 10.04 7.04 19.31; H142 7.80 4.95 18.41; H143 6.47 5.94 19.03; H144 7.95 5.71 20.01; C145 4.93 8.70 19.41; N146 6.08 9.21 18.68; C147 5.77 10.51 18.09; H148 5.11 7.68 19.76; H149 4.06 8.67 18.75; H150 4.67 9.32 20.28; H151 6.60 10.88 17.47; H152 5.56 11.27 18.85; H153 4.86 10.42 17.48", "saddle 2": "Hf92 7.67 5.39 14.57; Hf97 8.27 9.29 14.74; Hf108 5.06 7.12 15.09; O115 6.69 6.39 16.05; H118 8.85 6.39 17.27; O121 8.03 8.50 16.77; H124 7.46 7.68 16.62; Si127 8.46 8.84 18.44; C128 9.02 10.59 17.95; H129 9.07 11.26 18.81; H130 10.06 10.53 17.58; H131 8.40 11.08 17.20; C132 9.62 8.78 19.96; H133 10.65 8.97 19.65; H134 9.62 7.87 20.57; H135 9.33 9.61 20.61; C136 10.60 6.50 18.24; N137 9.14 6.67 18.20; C138 8.46 5.74 19.11; H139 10.90 5.51 17.88; H140 11.08 7.26 17.62; H141 10.97 6.63 19.25; H142 8.77 4.70 18.92; H143 7.39 5.82 18.96; H144 8.70 5.99 20.15; C145 6.57 8.33 20.48; N146 6.88 8.71 19.12; C147 5.68 8.99 18.37; H148 7.47 8.10 21.05; H149 5.93 7.43 20.51; H150 6.03 9.13 21.01; H151 5.93 9.45 17.41; H152 5.01 9.66 18.91; H153 5.10 8.07 18.15", "the path's end": "Hf92 7.74 5.35 14.50; Hf97 8.25 9.28 14.80; Hf108 5.00 7.14 15.04; O115 6.69 6.38 16.11; H118 9.01 5.62 17.76; O121 8.03 8.79 16.73; H124 7.20 7.10 16.53; Si127 8.38 9.04 18.30; C128 8.19 10.88 18.61; H129 8.29 11.12 19.67; H130 8.94 11.46 18.07; H131 7.22 11.24 18.27; C132 10.09 8.47 18.75; H133 10.81 8.87 18.03; H134 10.17 7.38 18.76; H135 10.39 8.83 19.74; C136 10.10 3.99 18.16; N137 9.09 4.95 18.51; C138 7.79 4.34 18.75; H139 9.78 3.30 17.33; H140 11.04 4.49 17.88; H141 10.32 3.32 18.99; H142 7.44 3.72 17.91; H143 7.06 5.13 18.91; H144 7.83 3.71 19.64; C145 7.47 7.59 20.51; N146 7.22 8.09 19.17; C147 5.81 8.32 18.92; H148 8.52 7.31 20.62; H149 6.88 6.68 20.69; H150 7.21 8.31 21.29; H151 5.66 8.72 17.91; H152 5.36 9.03 19.63; H153 5.25 7.38 19.00"}, "notes_on_the_results": {"doubts": ["The path's start lies 0.60 eV above the adsorbed complex. No path up to it was converged, so a higher saddle may lie there. Or a much easier way may start from that complex.", "By the path's end, O121–H124 parted too. The equation doesn't show that, and the energies include it.", "Another proposed path, which might be lower, came to nothing in DFT. It reacted in another way first.", "In the adsorbed complex, from which the barrier counts, the gas is bonded to Hf108 and not to the reacting site. It binds there by 1.40 eV in r²SCAN+rVV10, so much of that value may be its release, and not the reaction's own barrier."]}, "run_times": ["search for the step's paths with the learned potential PET-MAD and D3(BJ) (153 atoms): 4,624 s on 16 vCPUs (Intel Xeon).", "first guesses at the step's saddles with the learned potential PET-MAD and D3(BJ) (153 atoms): 733 s on 16 vCPUs (AMD EPYC).", "searches for saddles and their ends with a learned potential, and not DFT, 3 runs (153 atoms): 34 to 414 s each on one shared H100.", "turning groups about their bonds, with no energies: 4 s on 4 vCPUs (Intel Xeon).", "relaxations with a learned potential, and not DFT, 2 runs (143 to 153 atoms): 34 to 68 s each on one shared H100.", "checks of the proposed structures with the learned potential PET-MAD and D3(BJ), 2 runs (153 atoms): 88 to 326 s each on 8 vCPUs (AMD EPYC, Intel Xeon).", "r²SCAN+rVV10 relaxation in our DFT code, with the learned potential PET-MAD choosing the steps, 11 runs (126 to 153 atoms): 46 to 259 s each on 16 vCPUs (AMD EPYC).", "r²SCAN+rVV10 single point in our DFT code, with a search for lower electronic states, 16 runs (126 to 153 atoms): 105 to 255 s each on 16 vCPUs (AMD EPYC, Intel Xeon).", "r²SCAN+rVV10 relaxation of a molecule in our DFT code, with the learned potential PET-MAD choosing the steps, 3 runs (10 to 27 atoms): 26 to 45 s each on 8 vCPUs (AMD EPYC).", "r²SCAN+rVV10 single point of a molecule in our DFT code, with a search for lower electronic states, 3 runs (10 to 27 atoms): 25 to 40 s each on 8 vCPUs (AMD EPYC).", "r²SCAN+rVV10 search for saddles and their ends in our DFT code, with the learned potential PET-MAD choosing the steps, 2 runs (153 atoms): 2,893 to 4,216 s each on 16 vCPUs (AMD EPYC).", "search for the lowest product with the learned potential PET-MAD and D3(BJ) (153 atoms): 606 s on 16 vCPUs (AMD EPYC).", "rev-vdW-DF2 single point in our DFT code, with a search for lower electronic states, 2 runs (126 to 143 atoms): 72 to 106 s each on 16 vCPUs (AMD EPYC).", "RPBE single point in our DFT code, with a search for lower electronic states, 2 runs (126 to 143 atoms): 60 to 80 s each on 16 vCPUs (AMD EPYC).", "HSE06-D3(BJ) single point in our DFT code, with a search for lower electronic states, 2 runs (126 to 143 atoms): 18 to 24 s each on one H200.", "ωB97M-V single point in our DFT code, with a search for lower electronic states, 2 runs (126 to 143 atoms): 56 to 64 s each on one H200.", "rev-vdW-DF2 single point of a molecule in our DFT code, with a search for lower electronic states, 2 runs (10 to 27 atoms): 20 to 29 s each on 8 vCPUs (AMD EPYC).", "RPBE single point of a molecule in our DFT code, with a search for lower electronic states, 2 runs (10 to 27 atoms): 13 to 18 s each on 8 vCPUs (AMD EPYC).", "HSE06-D3(BJ) single point of a molecule in our DFT code, with a search for lower electronic states (27 atoms): 12 s on one H200.", "ωB97M-V single point of a molecule in our DFT code, with a search for lower electronic states (27 atoms): 15 s on one H200.", "HSE06-D3(BJ) single point of a molecule in our DFT code, with a search for lower electronic states (10 atoms): 24 s on 8 vCPUs (AMD EPYC).", "ωB97M-V single point of a molecule in our DFT code, with a search for lower electronic states (10 atoms): 57 s on 8 vCPUs (AMD EPYC).", "rev-vdW-DF2 single points on 5 structures in our DFT code, with a search for lower electronic states (153 atoms): 553 s on 16 vCPUs (AMD EPYC).", "RPBE single points on 5 structures in our DFT code, with a search for lower electronic states (153 atoms): 400 s on 16 vCPUs (AMD EPYC).", "HSE06-D3(BJ) single points on 5 structures in our DFT code, with a search for lower electronic states (153 atoms): 125 s on one H200.", "ωB97M-V single points on 5 structures in our DFT code, with a search for lower electronic states (153 atoms): 257 s on one H200.", "r²SCAN+rVV10 force constants by finite differences in our DFT code, 6 runs (126 to 153 atoms): 457 to 1,700 s each on 16 vCPUs (AMD EPYC).", "r²SCAN+rVV10 force constants by finite differences in our DFT code, 2 runs (10 to 27 atoms): 73 to 480 s each on 8 vCPUs (AMD EPYC)."]}